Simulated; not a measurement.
{"fragment": "Al(CH2CHCH2)Cl2", "formula": "AlC3H5Cl2", "face": "RhAl(110)", "about": "Part of a network of reactions for the thermal atomic layer deposition of RhAl on itself. The slab was cut from the crystal at rev-vdW-DF2's lattice (a = 2.990 Å), and is 6.4 Å thick, with its lowest 50% of atoms held and Al and Rh outermost. In rev-vdW-DF2 it had the lowest surface energy of 8 endings of 5 low-index faces that aren't polar, each in its smallest cell, at chemical potentials midway between those of the film's equilibria with its two neighbouring solids. In rev-vdW-DF2's tests of this slab with Cl, CO and an adatom, a finer k-mesh than the energies' moved an energy of adsorption by up to 0.04 eV (2.3%), a wider cell (where the site was the same) by 0.009 eV (0.5%), and more held layers by 0.06 eV (3.7%), where the percentages are of those energies' mean size.", "method": "Plane-wave PAW DFT. rev-vdW-DF2 made the structures and vibrations, from starts that learned potentials proposed, and r²SCAN+rVV10, optB88-vdW and RPBE are single points on those structures. optB88-vdW is close kin to rev-vdW-DF2, so their agreement shows little, and RPBE has no dispersion, so it binds large fragments too weakly. A star marks what is adsorbed. Each fragment is alone in its cell on a clean face, where a film that grows is crowded and rough. Energies are electronic, with no zero-point energy unless they say so. The slab is Al32Rh32, with its lowest 32 atoms held, in a cell of 1.01 nm² by 25 Å, with a dipole correction. Its k-mesh is 2×2 shifted for structures and 3×3 for energies, which are extrapolated from a Gaussian smearing of 0.2 eV. Each energy had a search for lower electronic states. rev-vdW-DF2's also tested for a magnet, and the other methods have spin only where it found one. Free molecules and solids were relaxed in rev-vdW-DF2 too, in cells and meshes of their own, and each method has one cutoff for them and the slab. Atoms count as bonded within 1.22 times the sum of their covalent radii plus 0.1 Å, and hollows of different stacking aren't told apart. Wavenumbers are with the slab held still, so by the reduced mass the stretch of a bond to one of its atoms is too low, by up to about half where that atom is much the lighter.", "search": "The learned potential PET-MAD relaxed 112 starts, which were made by docking it at random sites. It then tried 96 changes to the lowest. Another learned potential relaxed 144 more starts. DFT relaxed 5 of the proposed structures.", "known_errors": ["Against 9 binding energies of H, O and small molecules on Ru, Rh and Ir, derived from measurements, the mean absolute error was 0.33 eV (29% of the mean size) in rev-vdW-DF2, 0.49 (43%) in r²SCAN+rVV10, 0.33 (29%) in optB88-vdW and 0.29 (25%) in RPBE. In rev-vdW-DF2, all of them were too strong. RPBE's error is mostly that of NH₃ and two alkanes, which it binds too weakly or not at all. In rev-vdW-DF2, 7 differences between them of over 0.2 eV (0.61 on average) were 25% off, and 100% had the right sign. So rev-vdW-DF2 missed our pass mark (0.2 eV and 25%, with differences under 50% off and 85% right in sign). Trends between faces are barely tested. No measured case had a halogen, a precursor or a large ligand, or was on Mo or a compound.", "In all 26 whole reactions that were checked against tabulated enthalpies (of metal halides, carbonyls and RuO₄), all four methods put the way from the gaseous precursor to the film too far uphill, by a mean 1.6 to 1.9 eV a molecule (47% to 57% of the mean size). Their spread doesn't show this error, and how it's shared among the steps is unknown.", "A random 75 early fragments were searched again, about three times as hard and from another seed. In rev-vdW-DF2 that found a state over 0.1 eV lower (3% of a mean formation energy) in 6 of them, by at most 0.8 eV. The larger ones among them had had about 50 to 65 starts on PET-MAD, where later ones have 112."], "first_starts_that_became_something_else_on_PET-MAD": {"Al(CH2CHCH2)Cl* + Cl*": 26, "AlCl2* + CH2CHCH2*": 1}, "adsorption_energy_eV": {"reaction": "Al(CH2CHCH2)Cl2(g) → Al(CH2CHCH2)Cl2*", "rev-vdW-DF2": -2.56, "r²SCAN+rVV10": -2.86, "optB88-vdW": -2.48, "RPBE": -1.09, "range": "1.77 eV, 79% of their mean size (0.38 eV without RPBE)", "signs": "agree"}, "formation_energy_eV": {"reaction": "Al(solid) + 3 CH4(g) + 2 HCl(g) → Al(CH2CHCH2)Cl2* + 4.5 H2(g)", "rev-vdW-DF2": -1.31, "r²SCAN+rVV10": -1.32, "optB88-vdW": -1.51, "RPBE": 0.56, "range": "2.07 eV, 176% of their mean size (0.20 eV without RPBE)", "signs": "differ, but only by RPBE's"}, "desorption": {"about": "Whole, by detailed balance with an ideal gas, assuming that every collision sticks with no barrier, on 15 sites a nm². It may react sooner. The adsorbate's atoms vibrate harmonically on a rigid slab, with imaginary modes and those under 50 cm⁻¹ raised to that, which understates the entropy of what is loosely bound.", "°C": [200, 300, 400], "rev-vdW-DF2_zero_point_change_on_adsorbing_eV": 0.01, "free_energy_of_adsorption_at_10_Pa_eV": {"rev-vdW-DF2": [-1.07, -0.77, -0.47], "r²SCAN+rVV10": [-1.38, -1.08, -0.78], "optB88-vdW": [-0.99, -0.69, -0.39], "RPBE": [0.4, 0.7, 1.0]}, "log10_rate_constant_per_s": {"rev-vdW-DF2": [-7.6, -3.0, 0.2], "r²SCAN+rVV10": [-10.9, -5.7, -2.1], "optB88-vdW": [-6.7, -2.3, 0.9], "RPBE": [8.1, 10.0, 11.3], "range": [19.0, 15.7, 13.4], "range_without_RPBE": [4.2, 3.4, 3.0]}}, "in_rev-vdW-DF2": {"bonded": "Al to 1 Al and 1 Rh; C to 1 Rh (×2); Cl to 1 Rh", "bonds_to_the_slab_Å": {"Al1–Rh(s)": [2.49], "Al1–Al(s)": [2.86], "C2–Rh(s)": [2.24], "C5–Rh(s)": [2.32], "Cl11–Rh(s)": [2.54]}, "own_bonds_Å": {"C2–C5": 1.41, "Al1–C7": 2.05, "C5–C7": 1.5, "Al1–Cl10": 2.15, "Al1–Cl11": 2.29}, "bader_charge_e": -0.09, "bader_charges_e": {"Al1": 2.18, "C2": -0.13, "C5": -0.09, "C7": -0.65, "Cl10": -0.82, "Cl11": -0.7}, "work_function_eV": {"clean": 5.05, "with_it": 5.28}, "d_band_centre_of_the_bonded_atoms_when_clean_eV": -1.61, "largest_move_of_a_slab_atom_Å": 0.18, "wavenumbers_cm-1": "37 46 75 79 102 139 165 179 212 223 306 336 342 398 469 556 594 756 889 936 955 1010 1041 1160 1209 1331 1373 1447 2864 2925 2970 2996 3076", "poses_and_their_eV_above_it_on_the_structures_mesh": [["Al to 1 Al and 1 Rh; C to 1 Rh (×2); Cl to 1 Rh", 0.0], ["Al to 1 Al and 1 Rh; C to 1 Rh; Cl to 1 Rh", 0.02], ["Al to 1 Al and 1 Rh; C to 1 Rh (×2); Cl to 1 Al and 1 Rh", 0.11]], "structure_Å": "Al1 0.00 0.00 2.15; C2 -3.95 1.98 2.14; H3 -4.96 1.66 2.40; H4 -3.70 3.00 2.44; C5 -2.91 1.02 2.18; H6 -3.24 -0.01 2.38; C7 -1.51 1.32 2.60; H8 -1.26 2.39 2.45; H9 -1.45 1.15 3.70; Cl10 0.14 -1.50 3.68; Cl11 1.80 1.39 2.45; Al(s) -0.95 1.54 -0.07; Rh(s) -0.05 -0.89 -0.17; Rh(s) -3.51 1.53 -0.01; Rh(s) 1.66 1.54 -0.08"}, "run_times": ["a search for a fragment's poses with the learned potential PET-MAD (75 atoms): 694 s on 16 vCPUs (AMD EPYC).", "relaxations with a learned potential, and not DFT (75 atoms): 27 s on one shared H100.", "rev-vdW-DF2 relaxation of a slab, 6 runs (64 to 75 atoms): 21 to 227 s each on 16 vCPUs (AMD EPYC, Intel Xeon).", "rev-vdW-DF2 single point on a slab, with a search for lower electronic states, 4 runs (64 to 75 atoms): 12 to 263 s each on 16 vCPUs (AMD EPYC, Intel Xeon).", "r²SCAN+rVV10 single point on a slab, with a search for lower electronic states, 2 runs (64 to 75 atoms): 72 to 126 s each on 16 vCPUs (AMD EPYC).", "optB88-vdW single point on a slab, with a search for lower electronic states, 2 runs (64 to 75 atoms): 21 to 30 s each on 16 vCPUs (AMD EPYC).", "RPBE single point on a slab, with a search for lower electronic states, 2 runs (64 to 75 atoms): 18 to 25 s each on 16 vCPUs (AMD EPYC).", "rev-vdW-DF2 force constants of an adsorbate by finite differences in the DFT code, 2 runs (75 atoms): 300 to 382 s each on 16 vCPUs (AMD EPYC)."]}